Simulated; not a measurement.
{"material": "amorphous SiO₂/largely crystalline HfO₂ with an oxide layer of 50% Gd and 50% Y", "family": "dipole layers between amorphous silica and largely crystalline hafnia", "design": {"dopant": "Y", "codopant": "Gd", "share": 50}, "added_cations_1e14_per_cm2": {"Gd": 3.63, "Y": 3.63}, "method": "Learned potentials made this structure. NEP89 quenched the two films, and PET-MAD relaxed them, and then, with every mass set to 25 u, melted the middle of the stack at 5000 K, held it at 3200 K for 4.5 ps, cooled it to 1400 K in 9 ps and then to 100 K, and relaxed it. r²SCAN in VASP at 420 eV (PAW, Γ point, dipole correction) then relaxed it for up to 12 steps, towards 0.12 eV/Å. Atoms tagged 0 stayed where the potentials put them, and those tagged 2 moved as one body. A threshold shift is the vacuum step of a blank, which is the same stack with a layer of HfO₂, less this stack's. The learned potential is poor for open 4f shells, so it melted Y in place of Gd, and only the DFT relaxation tells the two apart. There Gd is trivalent, with its 4f electrons held in the core, so their levels are left out of the gap. Our DFT code has no PAW file of Eu, Gd or Yb with 4f in the core, so VASP calculated these cells. The undoped ones are our DFT code's.", "check_against_measurements": "This method missed its check: for six elements, differences between mean shifts were 0.32 V off, where 0.25 was allowed and predicting no change gives 0.44. That supports a large change's direction, and not its size. The other quantities are unchecked. Measured with Gd alone, in other stacks: about −0.35 V from a cap of unknown dose, though +0.11 V without the gate's silicon overlayer (Caraveo-Frescas et al., Applied Physics Letters, 2012). Measured with Y alone, in other stacks: −0.14 V for 0.1 nm of its oxide, and −0.22 V for 0.7 nm (Zheng et al., IEEE Transactions on Electron Devices, 2022).", "limits": "There is no silicon channel, gate metal or fixed charge, and the layer was put at the interface by hand. The potentials have no explicit long-range electrostatics. PET-MAD's energies favour large dipoles more than r²SCAN's do, so it probably exaggerates differences between layers. The slab's free faces can set its gap. The melt's height is fixed by an assumed volume for each oxide, which the added thickness mostly repeats.", "note": "This is one small glass. Its step scatters from glass to glass by 0.6 to 1.2 V, depending on the layer, so only the mean of many is a prediction. A state's shares are of its weight inside VASP's PAW spheres, and another division would give other shares.", "zero_of_the_shifts": "The blank only adds HfO₂ to HfO₂, which should shift nothing, yet its vacuum step lies 0.26 ± 0.05 V from that of the stack with no layer, for an unknown cause. So the zero of these shifts is unsure by about that much, and those from the blank were mostly more negative than the measured ones.", "threshold_shift_of_all_cells_V": {"mean": -0.5, "standard_error": 0.072, "cells": 128, "mean_from_the_stack_with_no_layer": -0.236}, "r2SCAN": {"vacuum_step_hafnia_less_silica_eV": -0.5, "slab_gap_eV": 4.103, "highest_filled_state_shares": {"O": 0.88, "Si": 0.0, "Hf": 0.01, "Gd": 0.11, "Y": 0.0}, "lowest_empty_state_shares": {"O": 0.15, "Si": 0.0, "Hf": 0.85, "Gd": 0.0, "Y": 0.0}, "threshold_shift_V": -1.322, "largest_force_left_eV_per_angstrom": 0.269, "dopants": {"Gd": {"effective_coordination_number": 5.02, "oxygen_bond_angstrom": 2.275, "share_of_its_oxygens_on_Si": 0.5, "share_of_its_oxygens_on_Hf": 0.5}, "Y": {"effective_coordination_number": 4.63, "oxygen_bond_angstrom": 2.231, "share_of_its_oxygens_on_Si": 0.44, "share_of_its_oxygens_on_Hf": 0.56}}, "Si_O_Si_bridges": 41, "oxygens_on_one_Si": 14, "O_O_bonds": 0}, "structure_from_the_learned_potentials": {"cell_angstrom": [10.5, 10.5, 29.0], "elements": "O O Si O O O O O O Si Si Si Si O O Si O Si O O O Si Si O O Si O O Si O O O O Si O Si Si O O Si O O O O O O O O Si O O O Si O O O O Si Si Si Si O Si Si O O O O O Si O O Hf O O Hf O Hf Hf O O O Hf Hf O O Hf O Hf O Hf O O O Hf O Hf O O O O O Hf O O O O O O O O O O O O O O O O Hf O O Hf Hf O O O Hf O O Hf Hf O O O Hf O O Hf Hf O Hf Hf Hf O O Gd Y O O O Gd O O Y O O O O Y Gd O Y Gd", "tags": "11001001010010001110111011101010100111100110100101100101011000010011101021212121212121112222221211111221222211121111211111121122221122221221212211111111111111111111", "positions_angstrom": [[4.968, 6.71, 11.782], [4.445, 8.456, 9.771], [0.344, 5.976, 6.048], [9.718, 9.804, 5.236], [4.423, 2.469, 10.31], [4.152, 6.838, 7.735], [7.251, 0.693, 5.121], [1.748, 0.112, 12.113], [0.529, 8.757, 7.355], [8.3, 9.982, 10.558], [0.458, 9.596, 8.727], [3.5, 6.407, 6.308], [4.333, 8.232, 11.367], [6.832, 5.11, 6.598], [0.654, 3.058, 7.78], [5.507, 4.121, 6.466], [7.001, 10.134, 9.606], [1.547, 9.126, 11.496], [8.075, 5.459, 9.074], [6.113, 8.684, 7.74], [1.862, 2.558, 9.927], [5.597, 3.266, 9.483], [8.588, 5.291, 10.635], [4.323, 5.068, 5.851], [3.311, 0.007, 16.686], [4.704, 9.692, 16.54], [0.598, 3.004, 16.349], [5.189, 3.599, 7.974], [0.621, 2.114, 9.03], [5.562, 2.706, 5.594], [9.546, 9.499, 9.626], [8.28, 10.356, 7.324], [8.435, 0.988, 11.256], [6.818, 10.139, 8.007], [4.544, 0.043, 5.204], [5.928, 4.256, 14.355], [3.009, 3.063, 10.926], [7.892, 1.18, 14.11], [1.54, 9.169, 9.854], [5.759, 1.071, 5.758], [3.595, 9.379, 7.355], [5.753, 4.708, 10.226], [6.973, 2.413, 9.544], [9.48, 6.137, 6.978], [3.341, 4.658, 11.184], [8.721, 3.647, 7.328], [3.735, 7.748, 5.346], [2.802, 8.161, 11.843], [0.486, 8.895, 5.721], [9.715, 2.407, 9.705], [0.254, 8.52, 12.221], [1.92, 6.02, 6.526], [4.563, 8.34, 8.159], [10.15, 5.542, 10.905], [1.916, 9.595, 5.276], [7.903, 6.303, 11.723], [0.292, 7.362, 5.152], [1.954, 1.33, 13.234], [8.319, 2.409, 10.46], [8.717, 0.44, 5.852], [3.476, 9.358, 5.726], [0.119, 4.393, 5.569], [10.071, 3.192, 6.563], [4.882, 5.083, 11.53], [9.642, 1.796, 5.851], [0.574, 0.648, 8.351], [0.117, 9.543, 15.076], [2.597, 2.565, 12.376], [5.6, 9.937, 15.222], [8.234, 5.179, 7.465], [8.088, 9.132, 11.903], [5.866, 0.78, 7.354], [6.611, 5.886, 22.353], [5.026, 5.534, 18.002], [4.862, 6.999, 22.062], [4.068, 6.15, 16.277], [6.609, 4.513, 23.825], [4.912, 4.228, 19.518], [1.363, 3.222, 23.453], [8.165, 8.205, 18.659], [3.112, 4.513, 23.824], [6.716, 6.978, 16.455], [8.362, 8.472, 23.448], [8.388, 6.214, 15.761], [1.364, 9.727, 21.866], [1.388, 8.205, 18.391], [8.308, 4.44, 19.755], [9.854, 3.225, 19.515], [3.11, 5.886, 22.35], [3.111, 9.763, 23.825], [10.112, 0.639, 22.349], [10.112, 4.515, 23.825], [3.112, 2.072, 23.879], [6.612, 7.322, 23.878], [1.22, 9.848, 19.593], [1.363, 4.477, 21.869], [1.04, 5.17, 16.178], [8.496, 0.669, 18.214], [5.286, 8.075, 19.449], [10.077, 5.729, 20.256], [8.354, 5.65, 18.135], [8.36, 4.477, 21.87], [8.362, 3.222, 23.452], [10.133, 8.602, 20.058], [10.112, 2.074, 23.877], [3.111, 7.322, 23.875], [4.862, 1.75, 22.062], [10.112, 7.325, 23.876], [0.938, 5.442, 18.162], [8.495, 7.431, 14.211], [6.654, 0.292, 20.243], [8.36, 9.727, 21.865], [0.404, 1.658, 13.677], [0.874, 0.292, 17.814], [3.114, 1.075, 14.308], [4.209, 8.153, 16.689], [8.361, 7.001, 22.061], [3.123, 5.032, 20.119], [6.577, 5.673, 20.181], [4.938, 9.912, 19.723], [3.087, 0.093, 20.125], [4.562, 2.713, 18.255], [8.515, 9.892, 19.731], [6.611, 0.636, 22.352], [8.564, 2.777, 16.843], [10.17, 0.597, 20.213], [10.111, 9.765, 23.818], [1.363, 8.472, 23.449], [4.861, 9.724, 21.868], [1.363, 1.754, 22.062], [10.118, 7.094, 18.668], [1.267, 4.272, 19.738], [4.863, 4.475, 21.867], [6.612, 2.072, 23.878], [6.612, 9.763, 23.824], [4.862, 8.47, 23.451], [6.817, 3.19, 19.399], [8.361, 1.753, 22.061], [3.111, 0.636, 22.353], [10.161, 1.939, 17.979], [1.361, 7.002, 22.06], [6.582, 6.938, 18.457], [10.111, 5.887, 22.353], [4.863, 3.221, 23.451], [5.111, 5.619, 14.718], [7.51, 4.583, 14.674], [9.242, 2.885, 14.787], [10.039, 6.549, 12.787], [5.542, 4.195, 12.738], [5.587, 10.316, 17.795], [2.205, 6.756, 15.629], [9.57, 10.26, 13.502], [8.252, 3.781, 11.289], [5.564, 2.831, 15.045], [6.705, 1.88, 17.631], [10.141, 5.089, 14.635], [2.945, 4.42, 16.334], [10.1, 6.902, 16.592], [1.698, 2.659, 18.744], [5.604, 0.951, 13.827], [6.793, 7.713, 12.916], [5.229, 9.216, 12.268], [2.81, 2.213, 16.87], [1.64, 8.948, 16.313]]}, "structure_after_r2SCAN": {"cell_angstrom": [10.5, 10.5, 29.0], "elements": "O O Si O O O O O O Si Si Si Si O O Si O Si O O O Si Si O O Si O O Si O O O O Si O Si Si O O Si O O O O O O O O Si O O O Si O O O O Si Si Si Si O Si Si O O O O O Si O O Hf O O Hf O Hf Hf O O O Hf Hf O O Hf O Hf O Hf O O O Hf O Hf O O O O O Hf O O O O O O O O O O O O O O O O Hf O O Hf Hf O O O Hf O O Hf Hf O O O Hf O O Hf Hf O Hf Hf Hf O O Gd Y O O O Gd O O Y O O O O Y Gd O Y Gd", "tags": "11001001010010001110111011101010100111100110100101100101011000010011101021212121212121112222221211111221222211121111211111121122221122221221212211111111111111111111", "positions_angstrom": [[4.987, 6.672, 11.709], [4.444, 8.47, 9.757], [0.344, 5.976, 6.048], [9.718, 9.804, 5.236], [4.597, 2.376, 10.283], [4.152, 6.838, 7.735], [7.251, 0.693, 5.121], [1.701, -0.017, 12.206], [0.529, 8.757, 7.355], [8.287, 9.946, 10.538], [0.458, 9.596, 8.727], [3.5, 6.407, 6.308], [4.366, 8.199, 11.341], [6.832, 5.11, 6.598], [0.654, 3.058, 7.78], [5.507, 4.121, 6.466], [6.983, 10.135, 9.601], [1.559, 9.037, 11.481], [8.091, 5.455, 9.069], [6.113, 8.684, 7.74], [2.039, 2.463, 9.823], [5.712, 3.232, 9.438], [8.579, 5.265, 10.636], [4.323, 5.068, 5.851], [3.357, -0.216, 16.646], [4.741, 9.481, 16.42], [0.565, 2.817, 16.238], [5.189, 3.599, 7.974], [0.707, 2.108, 9.027], [5.562, 2.706, 5.594], [9.539, 9.48, 9.602], [8.28, 10.356, 7.324], [8.449, 0.959, 11.202], [6.818, 10.139, 8.007], [4.544, 0.043, 5.204], [5.944, 4.161, 14.248], [3.16, 2.934, 10.868], [7.903, 1.014, 13.998], [1.551, 9.174, 9.845], [5.759, 1.071, 5.758], [3.595, 9.379, 7.355], [5.823, 4.69, 10.154], [7.122, 2.428, 9.429], [9.48, 6.137, 6.978], [3.418, 4.54, 11.123], [8.721, 3.647, 7.328], [3.735, 7.748, 5.346], [2.835, 8.1, 11.811], [0.486, 8.895, 5.721], [9.885, 2.437, 9.84], [0.264, 8.372, 12.139], [1.92, 6.02, 6.526], [4.563, 8.34, 8.159], [10.148, 5.491, 10.885], [1.916, 9.595, 5.276], [7.895, 6.258, 11.734], [0.292, 7.362, 5.152], [1.88, 1.311, 13.217], [8.412, 2.395, 10.438], [8.717, 0.44, 5.852], [3.476, 9.358, 5.726], [0.119, 4.393, 5.569], [10.071, 3.192, 6.563], [4.941, 5.048, 11.451], [9.642, 1.796, 5.851], [0.574, 0.648, 8.351], [0.17, 9.517, 15.0], [2.775, 2.339, 12.288], [5.586, 9.797, 15.081], [8.234, 5.179, 7.465], [8.064, 9.078, 11.866], [5.866, 0.78, 7.354], [6.635, 5.543, 22.226], [5.058, 5.297, 17.872], [4.886, 6.656, 21.935], [4.049, 5.945, 16.196], [6.634, 4.17, 23.698], [4.946, 3.962, 19.377], [1.388, 2.879, 23.326], [8.197, 7.905, 18.608], [3.137, 4.17, 23.697], [6.769, 6.835, 16.372], [8.387, 8.129, 23.322], [8.449, 6.081, 15.734], [1.389, 9.384, 21.739], [1.465, 7.916, 18.368], [8.339, 4.17, 19.624], [9.866, 2.949, 19.366], [3.135, 5.543, 22.224], [3.136, 9.42, 23.698], [10.136, 0.296, 22.222], [10.136, 4.172, 23.699], [3.137, 1.729, 23.753], [6.637, 6.979, 23.751], [1.249, 9.561, 19.524], [1.388, 4.134, 21.742], [1.067, 4.958, 16.112], [8.557, 0.379, 18.134], [5.289, 7.792, 19.309], [10.09, 5.422, 20.144], [8.389, 5.38, 17.979], [8.385, 4.134, 21.743], [8.387, 2.879, 23.326], [10.159, 8.322, 19.97], [10.136, 1.731, 23.75], [3.136, 6.979, 23.748], [4.886, 1.408, 21.936], [10.136, 6.982, 23.75], [0.968, 5.194, 18.079], [8.578, 7.33, 14.201], [6.676, -0.014, 20.116], [8.385, 9.384, 21.738], [0.311, 1.715, 13.423], [0.862, -0.023, 17.75], [2.789, 1.157, 14.512], [4.244, 7.938, 16.491], [8.386, 6.658, 21.934], [3.145, 4.703, 19.987], [6.621, 5.4, 20.052], [4.954, 9.618, 19.612], [3.117, -0.192, 20.026], [4.603, 2.476, 18.111], [8.545, 9.601, 19.633], [6.636, 0.293, 22.225], [8.546, 2.479, 16.77], [10.192, 0.29, 20.132], [10.136, 9.422, 23.692], [1.388, 8.129, 23.322], [4.886, 9.381, 21.741], [1.388, 1.411, 21.935], [10.171, 6.835, 18.606], [1.285, 3.968, 19.612], [4.887, 4.132, 21.74], [6.637, 1.729, 23.752], [6.637, 9.42, 23.697], [4.887, 8.127, 23.324], [6.833, 2.933, 19.33], [8.386, 1.41, 21.934], [3.136, 0.293, 22.226], [10.197, 1.664, 17.853], [1.386, 6.659, 21.933], [6.61, 6.677, 18.357], [10.135, 5.544, 22.226], [4.887, 2.878, 23.324], [5.099, 5.503, 14.63], [7.509, 4.495, 14.628], [9.22, 2.779, 14.723], [10.073, 6.43, 12.794], [5.631, 4.172, 12.627], [5.646, 10.015, 17.694], [2.197, 6.542, 15.539], [9.657, 10.169, 13.373], [8.25, 3.749, 11.285], [5.559, 2.701, 14.821], [6.749, 1.566, 17.633], [10.13, 4.966, 14.61], [2.95, 4.221, 16.214], [10.159, 6.774, 16.554], [1.688, 2.387, 18.578], [5.82, 0.817, 13.679], [6.793, 7.654, 13.005], [5.247, 9.193, 12.24], [2.832, 1.996, 16.658], [1.644, 8.752, 16.264]]}, "run_times": ["melt and quench of 2 cells with the learned potential PET-MAD, 64 runs (164 atoms): 1,919 to 4,267 s each on 4 vCPUs (AMD EPYC, Intel Xeon).", "r²SCAN relaxation in VASP, 128 runs (164 atoms): 941 to 3,904 s each on 16 vCPUs (AMD EPYC, Intel Xeon).", "HSE06 single point in VASP, 4 runs (164 atoms): 1,253 to 2,311 s each on 16 vCPUs (AMD EPYC, Intel Xeon)."]}